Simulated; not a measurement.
{"formula": "Ba6PtTi5O18", "space_group": "P3m1", "property": "band gap under pressure", "method": {"name": "r²SCAN, from cells of slightly less and more volume with the shape and atoms relaxed, at 0 K", "program": "dft", "known_error": "In our tests of r²SCAN on nine mostly stiff crystals without moments, the gap's dE/d ln V was on average 1.0 eV from the measured one and its dE/dP 7 meV per GPa, though a soft crystal's error per GPa can be many times that."}, "notes": ["The slopes leave out spin–orbit coupling, which can change them.", "The remaining notes are on the crystal's structure and ground state.", "In our tests on compounds of Rh, Ir, Pd, Pt or Au with oxygen or a halogen, the gap in r²SCAN was typically 30 to 50% narrower than HSE06's, which may itself be too wide.", "With spin–orbit coupling a gap in r²SCAN is usually too narrow, so it needn't be nearer the real one than the gap without."], "caution": "Some of these results are doubtful; see the notes after them.", "values": {"gap_slope_with_pressure_meV_per_GPa": -27.7, "gap_slope_with_log_volume_eV": 3.64, "least_direct_gap_slope_with_log_volume_eV": null, "hydrostatic_bulk_modulus_GPa": 131}, "structure": {"cell": {"a": 5.732, "c": 14.091}, "sites": [["Ba", "1a", 0, 0, 0], ["Ba", "1a", 0, 0, 0.3074], ["Ba", "1b", "1/3", "2/3", 0.1535], ["Ba", "1b", "1/3", "2/3", 0.6533], ["Ba", "1c", "2/3", "1/3", 0.4965], ["Ba", "1c", "2/3", "1/3", 0.8077], ["Pt", "1a", 0, 0, 0.7487], ["Ti", "1a", 0, 0, 0.5526], ["Ti", "1b", "1/3", "2/3", 0.3987], ["Ti", "1b", "1/3", "2/3", 0.9012], ["Ti", "1c", "2/3", "1/3", 0.0541], ["Ti", "1c", "2/3", "1/3", 0.2448], ["O", "3d", 0.1664, 0.8336, 0.4882], ["O", "3d", 0.1707, 0.8293, 0.8313], ["O", "3d", 0.4973, 0.5027, 0.3281], ["O", "3d", 0.5, 0.5, 0.9908], ["O", "3d", 0.8161, 0.1839, 0.1596], ["O", "3d", 0.8487, 0.1513, 0.6566]], "relaxed_in": "r²SCAN", "starting_structure": "a calculated one from the Materials Project"}, "ground_state": {"method": "r²SCAN", "program": "dft", "energy_above_hull_meV_per_atom": 0, "band_gap_eV": 2.33, "band_gap_with_spin_orbit_eV": 2.16, "magnetic_order": "none"}, "notes_on_the_results": {"notes": ["With 2% less and more volume (steps of 0.02 in ln V), and the shape and atoms relaxed, the pressure changes by +2.81 and −2.44 GPa, which is a bulk modulus of 131 GPa. Each 1% of volume changes a by 0.32% and c by 0.35%.", "The r²SCAN gap changes by −73 meV when squeezed and by +73 meV when stretched, so dE/d ln V is 3.64 eV and dE/dP is −27.7 meV per GPa.", "The least direct gap changes by −52 meV when squeezed and by +62 meV when stretched. Those make no single slope. The squeezed side alone gives a dE/d ln V of 2.59 eV and the stretched side 3.11, and neither counts as a result."]}, "run_times": {"this_property": ["r²SCAN relaxation in a fixed cell, 5 runs (30 atoms, 144 k-points): from 36 s (4 steps) to 66 s (8 steps) on 16 vCPUs (AMD EPYC), summing to 4.2 min.", "r²SCAN single point with band energies, 3 runs (30 atoms, 36 k-points): from 11 s (bands at 21 k-points) to 17 s (bands at 44 k-points) on 16 vCPUs (AMD EPYC), summing to 40 s.", "Together these used 77 vCPU-minutes."]}}